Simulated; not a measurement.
{"series": "Si2H6* + Cl* → SiH3SiH2* + HCl* on tetragonal MoSi₂(112)", "what_changes": "the layer that covers the face", "about": "These values are gathered from the members' own records, and the series may have further members that aren't given here. A pair of members is compared in the methods that have both. The methods disagree on it if two put it in opposite orders, each by more than any stated margin, and it's otherwise too close to tell if one is within that margin. Signs are counted likewise. A percentage is null where the mean size is within the margin. Agreement between methods doesn't show that they're right.", "quantities": [{"quantity": "the top above the reactants, in eV", "methods_and_checks": ["Plane-wave PAW DFT. rev-vdW-DF2 made the structures and vibrations, from starts that learned potentials proposed, and r²SCAN+rVV10, optB88-vdW and RPBE are single points on those structures. optB88-vdW is close kin to rev-vdW-DF2, so their agreement shows little. RPBE has no dispersion, so it binds large fragments too weakly, to the slab and to each other. A star marks what is adsorbed. Energies are electronic, with no zero-point energy unless they say so. PET-MAD ran with D3 dispersion. A covered cell keeps its whole layer, and no barrier to getting through that is counted. Against 15 barriers of small molecules on Ru, Rh, Ir and NiAl, derived from measurements (three are those of functionals that match molecular beams, one of them RPBE), the mean absolute error was 0.41 eV (46% of the mean size) in rev-vdW-DF2, 0.50 (55%) in r²SCAN+rVV10, 0.35 (39%) in optB88-vdW and 0.16 (18%) in RPBE. On average rev-vdW-DF2 put the 7 from the gas 0.56 eV (77%) too low, the 5 splittings on the surface 0.29 eV (31%) too low and the 3 recombinations 0.28 eV (22%) too high. In rev-vdW-DF2, 29 differences between them of over 0.2 eV (0.87 on average) were 58% off, and 86% had the right sign. So rev-vdW-DF2 missed our pass mark (0.2 eV and 25%, with differences under 50% off and 85% right in sign). RPBE met it. Trends between faces are barely tested. No measured case had a halogen, a precursor or a large ligand, or was on Mo or a silicide. That check is of clean faces. Among spectators only two values were checked, water's binding among O on Ru and CO's barrier to burning among O on Rh (with 0.44 of a layer, against the measured 0.5), and the mean absolute error was 0.18 eV (20% of the mean size) in rev-vdW-DF2, 0.33 (37%) in r²SCAN+rVV10, 0.18 (21%) in optB88-vdW and 0.27 (30%) in RPBE. These are too few for a pass."], "members": [{"member": "none", "rev-vdW-DF2": 1.41, "r²SCAN+rVV10": 1.5, "optB88-vdW": 1.51, "RPBE": 1.63}, {"member": "Cl*, 6 in the cell, or 4.8 a nm²", "note": "Its own record lists doubts. ", "rev-vdW-DF2": 1.24, "r²SCAN+rVV10": 1.35, "optB88-vdW": 1.35, "RPBE": 1.45}, {"member": "Cl*, 10 in the cell, or 8.1 a nm²", "note": "Its own record lists doubts. ", "rev-vdW-DF2": 1.89, "r²SCAN+rVV10": 2.1, "optB88-vdW": 2.12, "RPBE": 2.37}], "agreement": {"margin": 0.05, "all methods but RPBE": {"on_each_member's_sign": {"agree": 3, "disagree": 0}, "on_each_pair's_order": {"agree": 3, "disagree": 0}}, "all methods": {"on_each_member's_sign": {"agree": 3, "disagree": 0}, "on_each_pair's_order": {"agree": 3, "disagree": 0}}, "r²SCAN+rVV10 against rev-vdW-DF2": {"on_each_member's_sign": {"agree": 3, "disagree": 0}, "on_each_pair's_order": {"agree": 3, "disagree": 0}, "mean_difference": 0.137, "mean_absolute_difference_as_percent_of_the_mean_size": 9.0, "mean_absolute_difference_in_changes_between_members_as_percent_of_their_mean_size": 18.5}, "optB88-vdW against rev-vdW-DF2": {"on_each_member's_sign": {"agree": 3, "disagree": 0}, "on_each_pair's_order": {"agree": 3, "disagree": 0}, "mean_difference": 0.147, "mean_absolute_difference_as_percent_of_the_mean_size": 9.7, "mean_absolute_difference_in_changes_between_members_as_percent_of_their_mean_size": 20.0}, "RPBE against rev-vdW-DF2": {"on_each_member's_sign": {"agree": 3, "disagree": 0}, "on_each_pair's_order": {"agree": 3, "disagree": 0}, "mean_difference": 0.303, "mean_absolute_difference_as_percent_of_the_mean_size": 20.0, "mean_absolute_difference_in_changes_between_members_as_percent_of_their_mean_size": 41.5}}}]}